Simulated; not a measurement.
{"molecule": "NbF2Cl2", "what": "How dichlorodifluoroniobium ionises, takes up an electron and breaks into ions, in the gas", "formula": "Cl2F2Nb", "about": "Each species is calculated as one molecule in vacuum, in its lowest form found. Molecules are chosen to fill series, and some have never been made.", "series": ["The ions of MF2Cl2, in the gas", "The ions of NbFₙCl2, in the gas", "The ions of NbF₄₋ₙClₙ, in the gas", "The ions of NbF2Clₙ, in the gas", "Ions by the loss of F from MF2Cl2, in the gas", "Ions by the loss of F from NbFₙCl2, in the gas", "Ions by the loss of F from NbF₄₋ₙClₙ, in the gas", "Ions by the loss of F from NbF2Clₙ, in the gas", "Ions by the loss of Cl from MF2Cl2, in the gas", "Ions by the loss of Cl from NbFₙCl2, in the gas", "Ions by the loss of Cl from NbF₄₋ₙClₙ, in the gas", "Ions by the loss of Cl from NbF2Clₙ, in the gas"], "method": {"program": "PySCF 2.15.1, with density fitting. Our own code converges most of its orbitals, by direct minimisation, moves the atoms, and does some of its sums in a faster order.", "structures": "Relaxed in ωB97X-D3(BJ) and def2-TZVP (def2-SVP on C and H past 12 atoms), with core potentials beyond Kr, and with diffuse s and p functions for an anion. Differences of its forces gave the harmonic vibrations. Hirshfeld's charges and spins rest on spherical, spin-restricted Hartree–Fock atoms in their ground configurations, with fractional fillings.", "search": "A neutral's shapes, conformers and spins were searched with the learned potential OrbMol-v2, and then with DFT. Each ion was relaxed in its likely spins, first in def2-SVP, from the neutral's structure, from forms that the potential proposed and, with up to 8 atoms, from stretched and bent ones. It's the lowest form that any start reached, even if its bonds changed. Other isomers weren't searched for, and may lie lower.", "energies": "Differences of single points on those structures, with all electrons and scalar relativity (X2C), in x2c-TZVPPall with diffuse s, p and d functions (on H, x2c-TZVPall with a diffuse s). Each electronic state is the lowest found in ωB97X-D3(BJ), and the other methods start from it. Open shells are unrestricted, and so is a singlet where that was found to lower it. The main method is ωB97M-V, whose VV10 term is added after convergence, and B2GP-PLYP is a double hybrid. Each species has the spin that is lowest in ωB97M-V, unless all three other functionals put another lower. PBE0, and r²SCAN more so, tend to spread a hole or an extra electron too widely, which makes such ions too stable. An anion counts only if it holds its electron, in ωB97M-V and at its own structure, since the energy of one that doesn't depends on the basis.", "CCSD(T)": "On BHandHLYP's determinant of the same state, in x2c-QZVPPall with diffuse s to f functions (on H, x2c-TZVPPall with diffuse s and p). The empty orbitals are cut to the natural ones with fillings over about 10⁻⁴, and MP2 adds the rest. The valence is correlated, with the outer core of groups 1 to 12 and the filled d shell of groups 13 and 14. It isn't extrapolated to a complete basis.", "shared_terms": "Every method's value includes the same spin–orbit shift, from two-component X2C with Boettger's screening, in a split-valence basis, with 30% exact and 70% non-collinear Slater exchange, whose spin part is scaled where a transition metal's spin would otherwise change. In tests that scaling itself lowered a state by up to 0.14 eV (2% of an ionisation energy), and which states had it isn't recorded. The shift can also miss much of a degenerate level's lowering, which matters most in small radicals of heavy metals. Adiabatic values and thresholds are for 0 K, with the same unscaled zero-point energies. Vertical ones have none. An affinity is positive where the anion lies below the neutral."}, "checks_against_measurements": ["On 24 measured vertical ionisation energies of transition metals' compounds (d⁰ and d¹⁰ halides and oxides, metallocenes and two carbonyls), ωB97M-V is off by a mean of 0.22 eV (2.3%), which passes the limit of 5% that was set beforehand, as do its trends. It had no case like this one, so this counts as unchecked.", "On 23 measured adiabatic ionisation energies of transition metals' compounds (small oxides, carbonyls, Cp compounds and three monofluorides), ωB97M-V is off by a mean of 0.22 eV (2.9%), which passes the limit of 5% that was set beforehand, as do its trends. It had no case like this one, so this counts as unchecked.", "On 36 measured adiabatic electron affinities of transition metals' compounds (mostly oxides and carbonyls, with only two halides), ωB97M-V is off by a mean of 0.20 eV (9.8%), which passes the limit of 12% that was set beforehand, as do its trends. It had no case like this one, so this counts as unchecked.", "On 14 measured vertical detachment energies (two thirds of them of metal halides' closed-shell anions), ωB97M-V is off by a mean of 0.13 eV (2.7%), but that is too few to judge. It gave no value for 1 more. Its mean signed error is -2.0%, and its largest is 0.22 eV. Its differences between related molecules are 17% off, and 5 of the 5 that are clearly not zero have the right sign. The other methods' mean errors are PBE0-D3(BJ) 11.1% on 14, r²SCAN-D4 15.0% on 14, B2GP-PLYP-D3(BJ) 5.4% on 14, CCSD(T) 1.2% on 14.", "On 16 measured thresholds of dissociative ionisation (of halomethanes, three hydrides and three carbonyls), ωB97M-V is off by a mean of 0.25 eV (2.1%), which passes the limit of 3% that was set beforehand, as do its trends. It had no case like this one, so this counts as unchecked.", "Vertical affinities and the other thresholds have no check of their own."], "check_of_the_search": "120 of these molecules, of up to 25 atoms, were drawn at random and calculated again from other starts, with twice the search. Of 63 main-group ones, 59 kept their ionisation energies and adiabatic affinity within 0.05 eV (about 0.5% of an ionisation energy), and in 1 a value changed by over 0.2 eV or only one search found the ion. Of 57 with a transition metal, 54 kept their ionisation energies and adiabatic affinity within 0.05 eV (about 0.5% of an ionisation energy), and in none a value changed by over 0.2 eV or only one search found the ion.", "check_in_a_second_code": "Psi4 1.11 repeated ωB97M-V's single points for 56 small molecules drawn at random, from its own first guess and with no search for the electronic state. Of 99 adiabatic ionisation energies and affinities, 88 agree within 0.02 eV (about 0.2% of an ionisation energy, or 1% of an affinity), and 9 differ by over 0.1 eV. In 8 of those Psi4's total energies are the higher, as they would be if it stopped in a higher state. The median difference is 0.3 meV. ", "doubts": ["Some of these results are doubtful; see the notes after them."], "ionisation": {"vertical_ionisation_energy": {"eV": {"ωB97M-V": 8.57, "PBE0-D3(BJ)": 8.44, "r²SCAN-D4": 8.12, "B2GP-PLYP-D3(BJ)": 8.27, "CCSD(T)": 8.36}, "agreement": "They agree on its sign, and span 0.45 eV (5% of ωB97M-V's).", "of_which_eV": {"spin–orbit": 0.0}}, "adiabatic_ionisation_energy": {"eV": {"ωB97M-V": 8.15, "PBE0-D3(BJ)": 8.03, "r²SCAN-D4": 7.81, "B2GP-PLYP-D3(BJ)": 7.94, "CCSD(T)": 8.02}, "agreement": "They agree on its sign, and span 0.34 eV (4% of ωB97M-V's).", "of_which_eV": {"zero-point": 0.03, "spin–orbit": 0.0}}, "the_ion's_relaxation_from_the_neutral's_structure_in_ωB97M-V_eV": -0.45, "the_orbital_that_is_emptied_in_ωB97M-V": {"percent_on": {"Nb 4d": 65, "Cl 3p": 22, "F 2p": 5, "beyond the free atoms' filled and partly filled shells": 7}, "rms_radius_Å": 1.6, "without_that_electron_it_is_a": "singlet"}}, "attachment": {"vertical_electron_affinity": {"eV": {"ωB97M-V": 1.31, "PBE0-D3(BJ)": 1.3, "r²SCAN-D4": 1.11, "B2GP-PLYP-D3(BJ)": 1.22, "CCSD(T)": 1.26}, "agreement": "They agree on its sign, and span 0.20 eV (15% of ωB97M-V's).", "of_which_eV": {"spin–orbit": 0.0}}, "adiabatic_electron_affinity": {"eV": {"ωB97M-V": 2.0, "PBE0-D3(BJ)": 1.88, "r²SCAN-D4": 1.74, "B2GP-PLYP-D3(BJ)": 1.89, "CCSD(T)": 1.93}, "agreement": "They agree on its sign, and span 0.26 eV (13% of ωB97M-V's).", "of_which_eV": {"zero-point": 0.04, "spin–orbit": 0.0}}, "anion's_vertical_detachment_energy": {"eV": {"ωB97M-V": 2.6, "PBE0-D3(BJ)": 2.54, "r²SCAN-D4": 2.32, "B2GP-PLYP-D3(BJ)": 2.49, "CCSD(T)": 2.53}, "agreement": "They agree on its sign, and span 0.28 eV (11% of ωB97M-V's).", "of_which_eV": {"spin–orbit": -0.02}}, "the_ion's_relaxation_from_the_neutral's_structure_in_ωB97M-V_eV": -0.65, "the_extra_electron's_orbital_in_the_relaxed_anion_in_ωB97M-V": {"percent_on": {"Nb 4d": 72, "Cl 3p": 11, "F 2p": 9, "beyond the free atoms' filled and partly filled shells": 8}, "rms_radius_Å": 1.4, "without_that_electron_it_is_a": "doublet"}}, "breaking": {"a_threshold_is": "The least energy that an electron has to bring, for two parts at rest in their lowest forms. An ion can appear later than that, since no barrier or rate of breaking is calculated, and attachment happens only at the molecule's resonances, which aren't calculated either. A negative threshold means that the step gives out energy. To break a bond into neutrals or an ion pair, an electron usually has to excite the molecule first, which can take several eV more than the energy given. Only the breaks that are listed were calculated, and another, such as one within a ligand or the loss of H2 or HX, may need less.", "breaks": [{"parts": [{"species": "NbFCl2", "name": "dichlorofluoroniobium", "spins": {"NbFCl2": "triplet", "NbFCl2⁺": "doublet", "NbFCl2⁻": "quartet"}, "in_ωB97M-V_eV": {"adiabatic ionisation energy": 8.28, "adiabatic electron affinity": 1.73}}, {"species": "F", "name": "fluorine atom", "spins": {"F": "doublet", "F⁺": "triplet", "F⁻": "singlet"}, "in_ωB97M-V_eV": {"adiabatic ionisation energy": 17.43, "adiabatic electron affinity": 3.34}}], "thresholds": [{"bond dissociation energy at 0 K": "NbF2Cl2 → NbFCl2 + F", "eV": {"ωB97M-V": 5.53, "PBE0-D3(BJ)": 5.47, "r²SCAN-D4": 5.69, "B2GP-PLYP-D3(BJ)": 5.57, "CCSD(T)": 5.56}, "agreement": "They agree on its sign, and span 0.22 eV (4% of ωB97M-V's).", "of_which_eV": {"zero-point": -0.07, "spin–orbit": 0.0}}, {"dissociative ionisation": "e⁻ + NbF2Cl2 → NbFCl2⁺ + F + 2 e⁻", "eV": {"ωB97M-V": 13.81, "PBE0-D3(BJ)": 13.67, "r²SCAN-D4": 13.73, "B2GP-PLYP-D3(BJ)": 13.7, "CCSD(T)": 13.74}, "agreement": "They agree on its sign, and span 0.14 eV (1% of ωB97M-V's).", "of_which_eV": {"zero-point": -0.05, "spin–orbit": 0.0}, "dissociation_energy_of_NbF2Cl2⁺_into_these_in_ωB97M-V_eV": 5.66}, {"dissociative ionisation": "e⁻ + NbF2Cl2 → NbFCl2 + F⁺ + 2 e⁻", "eV": {"ωB97M-V": 22.96, "PBE0-D3(BJ)": 22.9, "r²SCAN-D4": 23.21, "B2GP-PLYP-D3(BJ)": 22.94, "CCSD(T)": 22.88}, "agreement": "They agree on its sign, and span 0.33 eV (1% of ωB97M-V's).", "of_which_eV": {"zero-point": -0.07, "spin–orbit": 0.0}, "dissociation_energy_of_NbF2Cl2⁺_into_these_in_ωB97M-V_eV": 14.81}, {"dissociative attachment": "e⁻ + NbF2Cl2 → NbFCl2⁻ + F", "eV": {"ωB97M-V": 3.8, "PBE0-D3(BJ)": 3.75, "r²SCAN-D4": 4.04, "B2GP-PLYP-D3(BJ)": 3.91, "CCSD(T)": 3.85}, "agreement": "They agree on its sign, and span 0.29 eV (8% of ωB97M-V's).", "of_which_eV": {"zero-point": -0.09, "spin–orbit": 0.0}, "dissociation_energy_of_NbF2Cl2⁻_into_these_in_ωB97M-V_eV": 5.8}, {"dissociative attachment": "e⁻ + NbF2Cl2 → NbFCl2 + F⁻", "eV": {"ωB97M-V": 2.2, "PBE0-D3(BJ)": 2.25, "r²SCAN-D4": 2.4, "B2GP-PLYP-D3(BJ)": 2.22, "CCSD(T)": 2.21}, "agreement": "They agree on its sign, and span 0.20 eV (9% of ωB97M-V's).", "of_which_eV": {"zero-point": -0.07, "spin–orbit": 0.0}, "dissociation_energy_of_NbF2Cl2⁻_into_these_in_ωB97M-V_eV": 4.19}, {"ion pair": "e⁻ + NbF2Cl2 → NbFCl2⁺ + F⁻ + e⁻", "eV": {"ωB97M-V": 10.48, "PBE0-D3(BJ)": 10.45, "r²SCAN-D4": 10.44, "B2GP-PLYP-D3(BJ)": 10.34, "CCSD(T)": 10.4}, "agreement": "They agree on its sign, and span 0.14 eV (1% of ωB97M-V's).", "of_which_eV": {"zero-point": -0.05, "spin–orbit": 0.0}}]}, {"parts": [{"species": "NbF2Cl", "name": "chlorodifluoroniobium", "spins": {"NbF2Cl": "triplet", "NbF2Cl⁺": "doublet", "NbF2Cl⁻": "quartet"}, "in_ωB97M-V_eV": {"adiabatic ionisation energy": 8.39, "adiabatic electron affinity": 1.29}}, {"species": "Cl", "name": "chlorine atom", "spins": {"Cl": "doublet", "Cl⁺": "triplet", "Cl⁻": "singlet"}, "in_ωB97M-V_eV": {"adiabatic ionisation energy": 12.99, "adiabatic electron affinity": 3.59}}], "thresholds": [{"bond dissociation energy at 0 K": "NbF2Cl2 → NbF2Cl + Cl", "eV": {"ωB97M-V": 4.05, "PBE0-D3(BJ)": 4.09, "r²SCAN-D4": 4.23, "B2GP-PLYP-D3(BJ)": 4.11, "CCSD(T)": 4.05}, "agreement": "They agree on its sign, and span 0.18 eV (4% of ωB97M-V's).", "of_which_eV": {"zero-point": -0.05, "spin–orbit": -0.04}}, {"dissociative ionisation": "e⁻ + NbF2Cl2 → NbF2Cl⁺ + Cl + 2 e⁻", "eV": {"ωB97M-V": 12.44, "PBE0-D3(BJ)": 12.43, "r²SCAN-D4": 12.41, "B2GP-PLYP-D3(BJ)": 12.4, "CCSD(T)": 12.39}, "agreement": "They agree on its sign, and span 0.05 eV (0% of ωB97M-V's).", "of_which_eV": {"zero-point": -0.03, "spin–orbit": -0.04}, "dissociation_energy_of_NbF2Cl2⁺_into_these_in_ωB97M-V_eV": 4.29}, {"dissociative ionisation": "e⁻ + NbF2Cl2 → NbF2Cl + Cl⁺ + 2 e⁻", "eV": {"ωB97M-V": 17.04, "PBE0-D3(BJ)": 17.06, "r²SCAN-D4": 17.26, "B2GP-PLYP-D3(BJ)": 17.0, "CCSD(T)": 16.95}, "agreement": "They agree on its sign, and span 0.31 eV (2% of ωB97M-V's).", "of_which_eV": {"zero-point": -0.05, "spin–orbit": -0.01}, "dissociation_energy_of_NbF2Cl2⁺_into_these_in_ωB97M-V_eV": 8.89}, {"dissociative attachment": "e⁻ + NbF2Cl2 → NbF2Cl⁻ + Cl", "eV": {"ωB97M-V": 2.76, "PBE0-D3(BJ)": 2.77, "r²SCAN-D4": 2.96, "B2GP-PLYP-D3(BJ)": 2.85, "CCSD(T)": 2.76}, "agreement": "They agree on its sign, and span 0.20 eV (7% of ωB97M-V's).", "of_which_eV": {"zero-point": -0.08, "spin–orbit": -0.04}, "dissociation_energy_of_NbF2Cl2⁻_into_these_in_ωB97M-V_eV": 4.75}, {"dissociative attachment": "e⁻ + NbF2Cl2 → NbF2Cl + Cl⁻", "eV": {"ωB97M-V": 0.47, "PBE0-D3(BJ)": 0.57, "r²SCAN-D4": 0.66, "B2GP-PLYP-D3(BJ)": 0.6, "CCSD(T)": 0.53}, "agreement": "They agree on its sign, and span 0.19 eV (40% of ωB97M-V's).", "of_which_eV": {"zero-point": -0.05, "spin–orbit": 0.0}, "dissociation_energy_of_NbF2Cl2⁻_into_these_in_ωB97M-V_eV": 2.46}, {"ion pair": "e⁻ + NbF2Cl2 → NbF2Cl⁺ + Cl⁻ + e⁻", "eV": {"ωB97M-V": 8.85, "PBE0-D3(BJ)": 8.91, "r²SCAN-D4": 8.84, "B2GP-PLYP-D3(BJ)": 8.89, "CCSD(T)": 8.86}, "agreement": "They agree on its sign, and span 0.07 eV (1% of ωB97M-V's).", "of_which_eV": {"zero-point": -0.03, "spin–orbit": 0.0}}]}], "notes": ["In ωB97M-V the lowest dissociative ionisation here is e⁻ + NbF2Cl2 → NbF2Cl⁺ + Cl + 2 e⁻, at 12.44 eV. It's the lowest in the other methods too.", "In ωB97M-V the lowest dissociative attachment here is e⁻ + NbF2Cl2 → NbF2Cl + Cl⁻, at 0.47 eV. It's the lowest in the other methods too."]}, "structures": [{"species": "NbF2Cl2", "spin": "doublet", "⟨S²⟩_in_ωB97M-V": 0.75, "starts_relaxed": {"by the learned potential": 16, "by DFT": 5}, "in_ωB97X-D3(BJ)": {"parts": [{"part": "Nb", "count": 1, "Hirshfeld_charge_e": 0.86, "Hirshfeld_spin": 0.8}, {"part": "F", "count": 2, "distances_Å": {"Nb–F": 1.851}, "Hirshfeld_charge_e": -0.24, "Hirshfeld_spin": 0.02}, {"part": "Cl", "count": 2, "distances_Å": {"Nb–Cl": 2.277}, "Hirshfeld_charge_e": -0.19, "Hirshfeld_spin": 0.08}], "angles_degrees": {"Cl–Nb–Cl": [110], "Cl–Nb–F": [105], "F–Nb–F": [128]}, "zero_point_energy_eV": 0.183, "harmonic_wavenumbers_cm⁻¹": "70 133 136 152 180 424 449 690 718", "atoms_Å": "Nb 0.000 0.000 0.000; F 0.644 -1.599 -0.675; F -1.747 0.437 0.427; Cl 0.621 1.560 -1.537; Cl 1.160 0.315 1.933"}}, {"species": "NbF2Cl2⁺", "spin": "singlet", "spins_relaxed": ["singlet", "triplet"], "starts_relaxed": {"by the learned potential": 26, "by DFT": 10}, "in_ωB97X-D3(BJ)": {"parts": [{"part": "Nb", "count": 1, "Hirshfeld_charge_e": 1.15}, {"part": "F", "count": 2, "distances_Å": {"Nb–F": 1.794}, "Hirshfeld_charge_e": -0.13}, {"part": "Cl", "count": 2, "distances_Å": {"Nb–Cl": 2.183}, "Hirshfeld_charge_e": 0.06}], "angles_degrees": {"Cl–Nb–Cl": [109], "Cl–Nb–F": [109], "F–Nb–F": [111]}, "zero_point_energy_eV": 0.216, "harmonic_wavenumbers_cm⁻¹": "135 152 167 183 190 506 537 799 815", "atoms_Å": "Nb 0.000 0.000 0.000; F 0.348 -1.645 -0.623; F -1.749 0.190 0.348; Cl 0.601 1.482 -1.487; Cl 1.147 0.338 1.827"}}, {"species": "NbF2Cl2⁻", "spin": "triplet", "⟨S²⟩_in_ωB97M-V": 2.0, "spins_relaxed": ["singlet", "triplet"], "electronic_energies_of_other_low_spins_over_this_one_eV": {"singlet": {"ωB97M-V": 0.07, "PBE0-D3(BJ)": 0.16, "r²SCAN-D4": -0.01, "B2GP-PLYP-D3(BJ)": 0.1, "note": "This is a mixture of spins (⟨S²⟩ is 0.65 in ωB97M-V), so the pure singlet's gap may differ much."}}, "starts_relaxed": {"by the learned potential": 44, "by DFT": 20}, "in_ωB97X-D3(BJ)": {"parts": [{"part": "Nb", "count": 1, "Hirshfeld_charge_e": 0.55, "Hirshfeld_spin": 1.65}, {"part": "F", "count": 2, "distances_Å": {"Nb–F": 1.95}, "Hirshfeld_charge_e": -0.37, "Hirshfeld_spin": 0.07}, {"part": "Cl", "count": 2, "distances_Å": {"Nb–Cl": 2.407}, "Hirshfeld_charge_e": -0.41, "Hirshfeld_spin": 0.1}], "angles_degrees": {"Cl–Nb–Cl": [102], "Cl–Nb–F": [111], "F–Nb–F": [110]}, "zero_point_energy_eV": 0.141, "harmonic_wavenumbers_cm⁻¹": "58 62 98 108 148 340 341 549 577", "atoms_Å": "Nb 0.000 0.000 0.000; F 0.483 -1.793 -0.595; F -1.931 0.142 0.235; Cl 0.811 1.673 -1.529; Cl 1.169 0.574 2.023"}}], "notes_on_the_results": {"doubts": ["The singlet of NbF2Cl2⁻ lies too close to its triplet to be sure of its spin.", "The doublet of NbF2Cl⁻ lies too close to its quartet to be sure of its spin."]}, "run_times": ["search over shapes, conformers and spins, with the learned potential OrbMol-v2, 3 runs (4 to 5 atoms): 12 to 15 s each on 4 vCPUs (AMD EPYC).", "ωB97X-D3(BJ) relaxations of a neutral species, with its vibrations, and its single points in four functionals and with spin–orbit coupling, and its ions at that structure, its Hartree–Fock orbitals and its dipole in small fields, in PySCF, 5 runs (1 to 5 atoms): 14 to 1,206 s each on 4 vCPUs (AMD EPYC).", "CCSD(T) in a quadruple-zeta basis, in PySCF, 18 runs (4 to 5 atoms): 229 to 1,961 s each on 16 vCPUs (AMD EPYC, Intel Xeon).", "search over the ions' shapes, conformers and spins, with the learned potential OrbMol-v2, 3 runs (4 to 5 atoms): 18 to 33 s each on 4 vCPUs (AMD EPYC).", "ωB97X-D3(BJ) relaxations of a cation, with its vibrations, and its single points in four functionals and with spin–orbit coupling, in PySCF, 5 runs (1 to 5 atoms): 10 to 356 s each on 4 vCPUs (AMD EPYC).", "ωB97X-D3(BJ) relaxations of an anion, with its vibrations, and its single points in four functionals and with spin–orbit coupling, in PySCF, 5 runs (1 to 5 atoms): 13 to 1,039 s each on 4 vCPUs (AMD EPYC, Intel Xeon).", "CCSD(T) in a quadruple-zeta basis, in PySCF, 6 runs (1 atoms): 6 to 10 s each on 4 vCPUs (AMD EPYC)."]}